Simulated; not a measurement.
{"formula": "Pd2TiAl", "space_group": "Fm-3m", "property": "Bader charges", "method": {"name": "r²SCAN, with Bader's analysis of the density", "program": "our DFT code", "known_error": "In our tests on over 100 crystals, our DFT code's and VASP's mean charges of an element differed by 0.01 e in the median, and by about 0.3 e at most, in perchlorates, where our DFT code's match a calculation with all the electrons."}, "notes": ["A Bader charge is not an oxidation state: in a salt it's usually smaller, and in an alloy it also counts how the atoms share the space.", "Our own script averages the atoms' charges, and gives any maximum of the density on a bond between two like atoms of a non-metal or metalloid to those atoms.", "Electrons between the atoms, as in an electride, count as an atom's unless the density has a maximum there."], "values": {"mean_charges_e": {"Pd": -1.51, "Ti": 1.53, "Al": 1.49}, "mean_basin_volumes_Å3": {"Pd": 21.0, "Ti": 9.7, "Al": 8.3}}, "structure": {"cell": {"a": 6.211}, "sites": [["Pd", "8c", 0.25, 0.25, 0.25], ["Ti", "4a", 0, 0, 0], ["Al", "4b", 0.5, 0.5, 0.5]], "relaxed_in": "r²SCAN", "starting_structure": "a calculated one from the Materials Cloud three-dimensional crystals database, as copied in the data set Massive Atomic Diversity"}, "ground_state": {"method": "r²SCAN", "program": "our DFT code", "energy_above_hull_meV_per_atom": 0, "magnetic_order": "none"}, "run_times": {"this_property": ["Our DFT code, r²SCAN single point with Bader charges (4 atoms, 15×15×15 k-mesh): 7 s on 4 vCPUs (AMD EPYC)."]}}